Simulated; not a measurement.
{"formula": "ThZr2F12", "space_group": "C2/m", "property": "electric field gradients and quadrupole couplings", "method": {"name": "r²SCAN", "program": "dft", "known_error": "In our tests on 74 crystals, 83 quadrupole couplings of various elements lay typically 10% from the measured ones, and within 25% four times in five, though small ones can be far off."}, "notes": ["The gradients are for atoms at rest. Vzz is the tensor's principal value of largest size. A coupling is the size of eQVzz/h, for the isotope's tabulated quadrupole moment Q (Stone, IAEA, INDC(NDS)-0833, 2021). A site's number counts its element's sites in the structure's order.", "Spin–orbit coupling is left out, which can move the gradients at and beside Th. In our tests it moved some heavy elements' by next to nothing, and Bi's in Bi₂Se₃ by over half.", "We haven't compared a gradient at Th with measurement, so the known error doesn't cover it.", "The remaining notes are on the crystal's structure and ground state.", "The gap of a halide in r²SCAN is typically 25 to 35% too narrow, by our tests."], "caution": "Some of these results are doubtful; see the notes after them.", "values": {"sites": {"Th": {"Vzz_1e21_V_per_m2": 11.0, "asymmetry": 0.7, "Vzz_axis": "at 48° to its shortest bond (to F)", "isotope": "229Th", "quadrupole_coupling_size_MHz": 824, "highest_NQR_line_MHz": 229}, "Zr1": {"Vzz_1e21_V_per_m2": -3.7, "asymmetry": 0.37, "isotope": "91Zr", "quadrupole_coupling_size_MHz": 15.7, "highest_NQR_line_MHz": 4.6}, "Zr2": {"Vzz_1e21_V_per_m2": -3.34, "asymmetry": 0.99, "isotope": "91Zr", "quadrupole_coupling_size_MHz": 14.2, "highest_NQR_line_MHz": 3.76}, "F1": {"Vzz_1e21_V_per_m2": 7.14, "asymmetry": 0.18}, "F2": {"Vzz_1e21_V_per_m2": 10.6, "asymmetry": 0.39}, "F3": {"Vzz_1e21_V_per_m2": 7.2, "asymmetry": 0.7}, "F4": {"Vzz_1e21_V_per_m2": 9.9, "asymmetry": 0.03}, "F5": {"Vzz_1e21_V_per_m2": 10.7, "asymmetry": 0.12}, "F6": {"Vzz_1e21_V_per_m2": 8.72, "asymmetry": 0.38}, "F7": {"Vzz_1e21_V_per_m2": 7.01, "asymmetry": 0.25}, "F8": {"Vzz_1e21_V_per_m2": 7.79, "asymmetry": 0.38}, "F9": {"Vzz_1e21_V_per_m2": 7.53, "asymmetry": 0.26}}}, "structure": {"cell": {"a": 12.583, "b": 10.548, "c": 7.878, "beta": 127.99}, "sites": [["Th", "4g", 0, 0.2216, 0], ["Zr", "4i", 0.189, 0, 0.5706], ["Zr", "4i", 0.3514, 0, 0.2266], ["F", "2a", 0, 0, 0], ["F", "2c", 0, 0, 0.5], ["F", "4h", 0, 0.3882, 0.5], ["F", "4i", 0.2226, 0, 0.8606], ["F", "4i", 0.2881, 0, 0.4286], ["F", "8j", 0.0668, 0.3734, 0.8659], ["F", "8j", 0.08, 0.139, 0.3365], ["F", "8j", 0.1834, 0.3515, 0.2802], ["F", "8j", 0.212, 0.1441, 0.1123]], "relaxed_in": "r²SCAN", "starting_structure": "a measured one from the Crystallography Open Database"}, "ground_state": {"method": "r²SCAN", "program": "dft", "energy_above_hull_meV_per_atom": 1, "magnetic_order": "none"}, "notes_on_the_results": {"notes": ["Where the asymmetry is near 1, Vzz's sign and axis say little."]}, "run_times": {"this_property": ["r²SCAN single point with electric field gradients (30 atoms, 100 k-points): 12 s on 16 vCPUs (AMD EPYC)."]}}